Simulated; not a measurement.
{"formula": "CdO", "space_group": "Fm-3m", "property": "band gap under pressure", "method": {"name": "r²SCAN, from cells of slightly less and more volume with the shape and atoms relaxed, at 0 K", "program": "dft", "known_error": "In our tests of r²SCAN on nine mostly stiff crystals without moments, the gap's dE/d ln V was on average 1.0 eV from the measured one and its dE/dP 7 meV per GPa, though a soft crystal's error per GPa can be many times that."}, "notes": ["The remaining notes are on the crystal's structure and ground state.", "The gap of an oxide of Zn, Cd, In or tetravalent Sn in r²SCAN is often half the real one."], "caution": "The crystal's structure or ground state is in some doubt; see the notes after the results.", "structure": {"cell": {"a": 4.706}, "sites": [["Cd", "4a", 0, 0, 0], ["O", "4b", 0.5, 0.5, 0.5]], "relaxed_in": "r²SCAN", "starting_structure": "a measured one from the Crystallography Open Database"}, "values": {"gap_slope_with_pressure_meV_per_GPa": 14.3, "gap_slope_with_log_volume_eV": -2.13, "least_direct_gap_slope_with_log_volume_eV": -6.16, "hydrostatic_bulk_modulus_GPa": 149}, "measured": ["The measured bulk modulus is 150 GPa, by high-pressure x-ray diffraction (quoted by Liu et al., Journal of Applied Physics, 2006).", "Crystals usually soften as they warm, so a modulus that is measured at room temperature tends to lie below the true one at 0 K.", "Measured: bulk modulus 148 GPa (monteponite, isothermal).", "Measured: bulk modulus 140 GPa."], "ground_state": {"method": "r²SCAN", "program": "dft", "energy_above_hull_meV_per_atom": 0, "band_gap_eV": 0.1, "magnetic_order": "none"}, "notes_on_the_results": {"notes": ["With 1% less and more volume (steps of 0.01 in ln V), and the shape and atoms relaxed, the pressure changes by +1.52 and −1.45 GPa, which is a bulk modulus of 149 GPa.", "The r²SCAN gap changes by +21 meV when squeezed and by −21 meV when stretched, so dE/d ln V is −2.13 eV and dE/dP is 14.3 meV per GPa.", "The least direct gap changes by +62 meV when squeezed and by −61 meV when stretched, so its dE/d ln V is −6.16 eV and its dE/dP is 41.4 meV per GPa.", "The remaining notes are on the crystal's structure and ground state.", "Learned potentials relaxed some other structures of this formula and put them higher, and DFT didn't calculate them, so one may still be lower."]}, "run_times": {"this_property": ["r²SCAN relaxation in a fixed cell, 3 runs (2 atoms, 20×20×20 k-mesh, 1 step): 4 to 5 s each on 4 vCPUs (AMD EPYC), summing to 13 s.", "r²SCAN single point with band energies, 2 runs (2 atoms): 2 s (10×10×10 k-mesh, bands at 145 k-points) and 2 s (12×12×12 k-mesh, bands at 256 k-points) on 4 vCPUs (AMD EPYC).", "Together these used 68 vCPU-seconds."]}}